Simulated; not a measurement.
{"material": "amorphous SiO₂/largely crystalline HfO₂ with an oxide layer of 50% Ca and 50% Pb", "family": "dipole layers between amorphous silica and largely crystalline hafnia", "design": {"dopant": "Ca", "codopant": "Pb", "share": 50}, "added_cations_1e14_per_cm2": {"Ca": 3.63, "Pb": 3.63}, "method": "Learned potentials made this structure. NEP89 quenched the two films, and PET-MAD relaxed them, and then, with every mass set to 25 u, melted the middle of the stack at 5000 K, held it at 3200 K for 4.5 ps, cooled it to 1400 K in 9 ps and then to 100 K, and relaxed it. r²SCAN at 500 eV (PAW, Γ point, dipole correction) then relaxed it for up to 12 steps, towards 0.12 eV/Å. Atoms tagged 0 stayed where the potentials put them, and those tagged 2 moved as one body. The undoped stacks' and crystalline oxides' values were calculated beforehand in the DFT code, with the same PAW files. A threshold shift is the vacuum step of a blank, which is the same stack with a layer of HfO₂, less this stack's.", "check_against_measurements": "This method missed its check: for six elements, differences between mean shifts were 0.32 V off, where 0.25 was allowed and predicting no change gives 0.44. That supports a large change's direction, and not its size. The other quantities are unchecked. No measured shift was compared for Ca. No measured shift was compared for Pb.", "limits": "There is no silicon channel, gate metal or fixed charge, and the layer was put at the interface by hand. The potentials have no explicit long-range electrostatics. PET-MAD's energies favour large dipoles more than r²SCAN's do, so it probably exaggerates differences between layers. The slab's free faces can set its gap. The melt's height is fixed by an assumed volume for each oxide, which the added thickness mostly repeats.", "note": "This is one small glass. Its step scatters from glass to glass by 0.6 to 1.2 V, depending on the layer, so only the mean of many is a prediction. A state's shares are as the DFT code divides it among the atoms, and another division would give other shares.", "zero_of_the_shifts": "The blank only adds HfO₂ to HfO₂, which should shift nothing, yet its vacuum step lies 0.26 ± 0.05 V from that of the stack with no layer, for an unknown cause. So the zero of these shifts is unsure by about that much, and those from the blank were mostly more negative than the measured ones.", "threshold_shift_of_all_cells_V": {"mean": -0.841, "standard_error": 0.073, "cells": 128, "mean_from_the_stack_with_no_layer": -0.576}, "r2SCAN": {"vacuum_step_hafnia_less_silica_eV": -0.166, "slab_gap_eV": 3.684, "highest_filled_state_shares": {"O": 0.94, "Si": 0.0, "Hf": 0.03, "Ca": 0.01, "Pb": 0.02}, "lowest_empty_state_shares": {"O": 0.64, "Si": 0.29, "Hf": 0.0, "Ca": 0.03, "Pb": 0.03}, "threshold_shift_V": -1.422, "largest_force_left_eV_per_angstrom": 0.338, "dopants": {"Ca": {"effective_coordination_number": 4.37, "oxygen_bond_angstrom": 2.306, "share_of_its_oxygens_on_Si": 0.62, "share_of_its_oxygens_on_Hf": 0.38}, "Pb": {"effective_coordination_number": 3.66, "oxygen_bond_angstrom": 2.306, "share_of_its_oxygens_on_Si": 0.2, "share_of_its_oxygens_on_Hf": 0.73}}, "Si_O_Si_bridges": 44, "oxygens_on_one_Si": 8, "O_O_bonds": 0}, "structure_from_the_learned_potentials": {"cell_angstrom": [10.5, 10.5, 29.0], "elements": "O Si O O Si O O O O O O O Si Si O O Si Si O O Si O O O O O O Si Si O Si Si O Si Si Si O Si O O O Si Si O O O O O Si Si O O Si Si O O O O O O Si O O O O Si O O O O Si O O O O Hf O O Hf O O O O O O O Hf O O O O O O Hf O O O O Hf O O O Hf Hf O O Hf Hf O O O O O O O O Hf O Hf O Hf Hf O Hf O Hf O Hf O Hf Hf O Hf O O Hf O Hf Hf O O Hf O Hf O Ca Pb Pb Ca Ca Pb O O O O Ca O Pb O O", "tags": "1110101000100111000001001001111110110001010111110001001000010100101100101222221122111122212121221122121111222111111212221222212121112121222112111111111111111111", "positions_angstrom": [[0.756, 3.643, 12.157], [0.981, 7.285, 10.263], [1.928, 3.248, 9.82], [10.174, 3.996, 5.155], [6.083, 1.813, 11.65], [6.128, 1.006, 5.633], [5.709, 1.744, 10.079], [4.032, 7.667, 8.256], [0.287, 7.834, 7.471], [8.171, 8.088, 7.82], [3.621, 9.232, 13.018], [9.475, 1.37, 5.546], [5.433, 10.312, 6.527], [2.788, 4.578, 9.384], [9.222, 9.911, 11.5], [9.775, 8.781, 13.766], [9.619, 8.668, 8.22], [2.504, 10.096, 6.788], [2.319, 4.42, 5.533], [2.261, 8.677, 5.986], [0.765, 8.012, 5.926], [6.892, 7.154, 9.838], [1.303, 0.606, 6.416], [10.314, 9.224, 5.315], [8.316, 7.371, 12.028], [5.412, 8.695, 6.209], [7.575, 3.194, 5.457], [1.374, 2.023, 15.965], [4.768, 9.541, 11.967], [4.104, 4.772, 10.338], [6.814, 7.17, 11.446], [8.832, 0.89, 10.869], [10.006, 4.111, 9.787], [4.936, 7.294, 6.952], [4.878, 4.748, 11.801], [0.498, 3.171, 10.672], [6.409, 2.52, 7.759], [6.594, 1.3, 8.82], [6.242, 6.45, 7.399], [1.671, 5.86, 9.731], [8.523, 5.543, 8.379], [9.56, 8.405, 12.232], [10.264, 0.127, 6.2], [8.054, 0.882, 9.439], [0.404, 2.587, 14.744], [0.432, 7.466, 11.823], [7.732, 1.655, 11.866], [5.949, 8.394, 12.048], [9.132, 2.937, 5.863], [0.816, 5.0, 5.787], [6.099, 10.469, 8.01], [2.321, 8.177, 10.312], [6.217, 2.586, 6.134], [9.75, 4.507, 8.252], [2.806, 1.893, 15.25], [9.269, 3.171, 7.467], [0.504, 5.069, 7.385], [4.152, 6.164, 6.075], [0.719, 6.55, 5.223], [4.414, 9.526, 10.338], [3.755, 4.588, 6.306], [10.241, 1.687, 10.751], [2.544, 9.824, 8.381], [3.454, 4.271, 7.87], [10.132, 8.103, 9.681], [7.463, 6.754, 8.392], [5.454, 3.222, 12.164], [5.401, 0.522, 12.347], [3.888, 0.28, 6.386], [4.923, 3.544, 5.807], [3.412, 8.8, 9.295], [9.679, 10.195, 7.662], [3.83, 0.61, 20.183], [2.72, 2.438, 21.825], [10.494, 2.43, 22.02], [4.124, 7.68, 22.315], [2.752, 0.681, 23.776], [8.004, 0.682, 23.777], [10.357, 4.203, 18.188], [0.719, 0.526, 16.247], [10.488, 5.927, 22.024], [7.998, 4.181, 23.791], [8.993, 9.501, 18.125], [1.122, 6.119, 18.063], [3.652, 9.439, 18.12], [1.302, 2.693, 17.463], [9.371, 4.177, 22.316], [2.748, 4.179, 23.786], [0.313, 0.675, 23.835], [1.314, 7.632, 20.044], [2.711, 5.924, 21.828], [6.646, 4.045, 19.624], [7.961, 5.924, 21.83], [7.786, 5.724, 19.763], [7.971, 2.44, 21.83], [10.495, 9.425, 22.016], [6.376, 6.549, 18.657], [3.918, 7.7, 20.19], [1.462, 2.429, 23.408], [8.001, 7.678, 23.781], [1.341, 4.133, 19.631], [5.559, 7.684, 23.845], [4.812, 7.72, 18.454], [10.396, 0.588, 18.207], [3.657, 6.141, 18.029], [6.655, 1.981, 17.845], [4.124, 4.181, 22.315], [6.713, 2.433, 23.412], [5.24, 9.429, 22.024], [9.112, 5.901, 18.326], [6.592, 0.765, 20.013], [3.816, 4.24, 20.155], [8.843, 7.736, 20.152], [9.171, 0.661, 20.109], [3.949, 2.248, 18.217], [0.309, 7.678, 23.84], [1.172, 6.516, 16.04], [5.564, 0.681, 23.838], [9.376, 7.676, 22.312], [5.557, 4.181, 23.844], [7.795, 9.616, 19.759], [4.13, 0.683, 22.312], [2.749, 7.678, 23.783], [6.708, 5.93, 23.416], [5.245, 2.434, 22.023], [7.809, 2.386, 19.595], [5.237, 5.932, 22.029], [10.279, 7.702, 18.584], [2.718, 9.428, 21.827], [2.639, 2.502, 19.66], [2.468, 5.883, 19.677], [1.338, 0.88, 19.613], [1.461, 9.425, 23.408], [10.37, 4.78, 16.28], [7.97, 9.428, 21.828], [2.385, 9.502, 19.72], [0.307, 4.176, 23.842], [9.381, 0.677, 22.31], [6.711, 9.43, 23.41], [2.555, 7.774, 15.411], [9.298, 2.41, 18.137], [1.457, 5.925, 23.412], [9.14, 4.096, 20.157], [5.173, 0.589, 18.414], [8.246, 0.184, 15.42], [2.618, 7.182, 13.235], [6.606, 1.615, 15.575], [8.205, 8.507, 15.672], [2.411, 3.595, 13.655], [3.248, 9.975, 15.528], [5.206, 4.155, 17.89], [6.189, 5.726, 11.836], [3.825, 5.193, 12.905], [10.206, 7.739, 16.465], [0.977, 9.332, 18.288], [9.992, 0.495, 14.244], [1.264, 5.577, 14.237], [9.809, 4.467, 14.109], [5.216, 0.167, 16.386], [6.223, 9.208, 18.604]]}, "structure_after_r2SCAN": {"cell_angstrom": [10.5, 10.5, 29.0], "elements": "O Si O O Si O O O O O O O Si Si O O Si Si O O Si O O O O O O Si Si O Si Si O Si Si Si O Si O O O Si Si O O O O O Si Si O O Si Si O O O O O O Si O O O O Si O O O O Si O O O O Hf O O Hf O O O O O O O Hf O O O O O O Hf O O O O Hf O O O Hf Hf O O Hf Hf O O O O O O O O Hf O Hf O Hf Hf O Hf O Hf O Hf O Hf Hf O Hf O O Hf O Hf Hf O O Hf O Hf O Ca Pb Pb Ca Ca Pb O O O O Ca O Pb O O", "tags": "1110101000100111000001001001111110110001010111110001001000010100101100101222221122111122212121221122121111222111111212221222212121112121222112111111111111111111", "positions_angstrom": [[0.819, 3.642, 12.096], [0.976, 7.246, 10.262], [1.903, 3.196, 9.728], [10.174, 3.996, 5.155], [6.084, 1.73, 11.663], [6.128, 1.006, 5.633], [5.712, 1.69, 10.091], [4.032, 7.667, 8.256], [0.287, 7.834, 7.471], [8.171, 8.088, 7.82], [3.549, 9.136, 12.967], [9.475, 1.37, 5.546], [5.433, 10.312, 6.527], [2.782, 4.537, 9.388], [9.202, 9.856, 11.37], [9.66, 8.824, 13.681], [9.619, 8.668, 8.22], [2.504, 10.096, 6.788], [2.319, 4.42, 5.533], [2.261, 8.677, 5.986], [0.765, 8.012, 5.926], [6.84, 7.136, 9.818], [1.303, 0.606, 6.416], [10.314, 9.224, 5.315], [8.3, 7.317, 11.958], [5.412, 8.695, 6.209], [7.575, 3.194, 5.457], [1.035, 1.952, 15.883], [4.731, 9.46, 11.965], [4.084, 4.68, 10.365], [6.782, 7.106, 11.429], [8.843, 0.862, 10.818], [9.999, 4.1, 9.781], [4.936, 7.294, 6.952], [4.866, 4.659, 11.827], [0.512, 3.148, 10.638], [6.409, 2.52, 7.759], [6.594, 1.3, 8.82], [6.242, 6.45, 7.399], [1.676, 5.821, 9.74], [8.523, 5.543, 8.379], [9.527, 8.374, 12.166], [10.264, 0.127, 6.2], [8.071, 0.922, 9.392], [0.152, 2.525, 14.606], [0.413, 7.428, 11.815], [7.739, 1.557, 11.866], [5.91, 8.312, 12.051], [9.132, 2.937, 5.863], [0.816, 5.0, 5.787], [6.099, 10.469, 8.01], [2.296, 8.155, 10.278], [6.217, 2.586, 6.134], [9.75, 4.507, 8.252], [2.501, 1.783, 15.238], [9.269, 3.171, 7.467], [0.504, 5.069, 7.385], [4.152, 6.164, 6.075], [0.719, 6.55, 5.223], [4.411, 9.488, 10.332], [3.755, 4.588, 6.306], [10.242, 1.672, 10.731], [2.544, 9.824, 8.381], [3.454, 4.271, 7.87], [10.128, 8.057, 9.665], [7.463, 6.754, 8.392], [5.486, 3.148, 12.171], [5.39, 0.435, 12.344], [3.888, 0.28, 6.386], [4.923, 3.544, 5.807], [3.398, 8.788, 9.293], [9.679, 10.195, 7.662], [3.234, 0.439, 19.97], [2.108, 2.274, 21.587], [9.883, 2.265, 21.781], [3.512, 7.515, 22.077], [2.141, 0.516, 23.538], [7.392, 0.517, 23.538], [9.805, 4.076, 18.015], [0.331, 0.478, 16.131], [9.876, 5.762, 21.786], [7.386, 4.016, 23.552], [8.389, 9.269, 17.864], [0.446, 5.902, 18.064], [3.057, 9.348, 17.882], [0.92, 2.67, 17.354], [8.759, 4.012, 22.077], [2.136, 4.014, 23.547], [-0.298, 0.51, 23.596], [0.705, 7.511, 19.881], [2.1, 5.759, 21.59], [6.054, 3.861, 19.388], [7.35, 5.76, 21.591], [7.149, 5.573, 19.496], [7.359, 2.276, 21.591], [9.883, 9.26, 21.778], [5.644, 6.313, 18.411], [3.309, 7.508, 19.893], [0.85, 2.264, 23.169], [7.389, 7.513, 23.542], [0.727, 3.957, 19.542], [4.948, 7.52, 23.607], [4.151, 7.564, 18.118], [9.788, 0.387, 17.973], [2.848, 6.04, 17.656], [6.121, 1.844, 17.637], [3.512, 4.016, 22.076], [6.101, 2.268, 23.174], [4.629, 9.264, 21.785], [8.44, 5.734, 18.026], [6.031, 0.598, 19.785], [3.237, 4.113, 19.87], [8.218, 7.544, 19.917], [8.586, 0.471, 19.848], [3.444, 2.062, 18.036], [-0.302, 7.513, 23.602], [1.072, 6.356, 16.1], [4.952, 0.516, 23.599], [8.764, 7.511, 22.074], [4.945, 4.016, 23.605], [7.203, 9.42, 19.53], [3.518, 0.518, 22.073], [2.137, 7.513, 23.544], [6.096, 5.765, 23.177], [4.634, 2.269, 21.784], [7.262, 2.229, 19.353], [4.626, 5.768, 21.79], [9.711, 7.512, 18.398], [2.107, 9.263, 21.588], [2.033, 2.346, 19.4], [1.865, 5.721, 19.512], [0.746, 0.731, 19.357], [0.849, 9.26, 23.169], [10.062, 4.682, 16.127], [7.359, 9.263, 21.589], [1.794, 9.365, 19.498], [-0.305, 4.012, 23.603], [8.769, 0.512, 22.071], [6.099, 9.265, 23.171], [2.386, 7.687, 15.402], [8.792, 2.25, 17.903], [0.845, 5.76, 23.173], [8.528, 3.968, 19.91], [4.629, 0.413, 18.239], [7.963, 0.098, 15.385], [2.57, 7.045, 13.286], [6.197, 1.407, 15.421], [7.978, 8.393, 15.505], [2.333, 3.511, 13.7], [2.862, 9.894, 15.401], [4.62, 3.977, 17.669], [6.164, 5.659, 11.81], [3.824, 5.08, 12.947], [9.963, 7.522, 16.292], [0.368, 9.165, 18.106], [9.612, 0.533, 14.108], [1.251, 5.443, 14.299], [9.708, 4.485, 13.975], [4.844, -0.072, 16.232], [5.593, 8.968, 18.481]]}, "run_times": ["melt and quench of 2 cells with the learned potential PET-MAD, 64 runs (160 atoms): 2,418 to 5,605 s each on 4 vCPUs (AMD EPYC, Intel Xeon).", "r²SCAN relaxation, 128 runs (160 atoms): 101 to 1,026 s each on 16 vCPUs (AMD EPYC, Intel Xeon).", "HSE06 single point, 4 runs (160 atoms): 413 to 654 s each on 16 vCPUs (AMD EPYC)."]}